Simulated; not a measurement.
{"formula": "CsRbPb2As2", "space_group": "P3m1", "property": "refractive index and optical absorption", "method": {"name": "r²SCAN+rVV10 by independent particles, moved to HSE06's gap, without excitons, local fields, phonons or spin–orbit coupling", "program": "dft", "known_error": "In our test on PbTe, whose gap spin–orbit coupling nearly closes, this method falsely made it a solar cell of 28% efficiency."}, "notes": ["The onsets share the error of HSE06's gap. In our tests on 56 compounds of Tl, Pb or Bi, HSE06 without spin–orbit coupling missed the measured gap by 0.5 eV on average, and was usually too wide.", "Coordinates of k are in the reciprocal axes of the conventional cell.", "The remaining notes are on the crystal's structure and ground state.", "The ground state's two gaps alone don't show whether spin–orbit coupling has inverted the bands.", "Without spin–orbit coupling, the gap in r²SCAN+rVV10 of a compound of Pb, Bi or Po can be far wider than the real one, as it is in PbTe and Bi₂Te₃.", "With spin–orbit coupling a gap in r²SCAN+rVV10 is usually too narrow, unless the bands are inverted, so it needn't be nearer the real one than the gap without."], "caution": "Some of these results are doubtful; see the notes after them.", "structure": {"cell": {"a": 4.326, "c": 13.276}, "sites": [["Cs", "1a", 0, 0, 0], ["Rb", "1b", "1/3", "2/3", 0.5009], ["Pb", "1c", "2/3", "1/3", 0.2314], ["Pb", "1c", "2/3", "1/3", 0.7169], ["As", "1a", 0, 0, 0.3319], ["As", "1b", "1/3", "2/3", 0.8171]], "relaxed_in": "r²SCAN+rVV10", "starting_structure": "a calculated one from the Open Quantum Materials Database"}, "values": {"refractive_index_at_long_wavelengths": 3.27, "electronic_permittivity": 10.7, "refractive_index_at_589_nm": 3.62, "refractive_index_at_589_nm_by_polarisation": {"across c": 3.94, "along c": 2.89}, "birefringence_at_long_wavelengths": 0.442, "birefringence_at_589_nm": 1.057, "abbe_number": null, "onset_of_direct_absorption_at_1_per_μm_eV": 0.87, "onset_above_band_gap_eV": 0.17, "onset_of_direct_absorption_at_10_per_μm_eV": 1.65, "direct_absorption_at_589_nm_per_μm": 23, "efficiency_of_an_ideal_solar_cell_0.5_μm_thick_by_direct_absorption_percent": 19.6}, "ground_state": {"method": "r²SCAN+rVV10", "program": "dft", "energy_above_hull_meV_per_atom": 10, "magnetic_order": "none"}, "notes_on_the_results": {"notes": ["Spin–orbit coupling takes much of HSE06's least direct gap, so this spectrum, which lacks it, may be far from the real one.", "Every transition is moved up by 0.10 eV, which makes the least direct gap 0.87 eV, as in HSE06. The band gap in HSE06 is 0.69 eV, and without phonons nothing is absorbed between the two.", "The transition across r²SCAN+rVV10's least direct gap, at a point near k = (0.03, 0.03, 0), is allowed: its Kane energy 2|p|²/m is 1.96 eV, as a mean over polarisations (1.6 across c and 2.6 along c).", "Up to 8 eV, the mean ε₂, smoothed by 0.1 eV, has a peak of 16 at 3.2 eV.", "Light of 589 nm lies above the direct gap, so the index there is the real part of a complex one, which we haven't tested and which can change fast with the wavelength. The mean index doesn't rise from 656 nm to 486, where it is 3.76 and 3.46, so it has no Abbe number.", "Sunlight (AM1.5G) offers 60.8 mA/cm² above the band gap of 0.69 eV, of which a film 500 nm thick on a mirror, with no reflection at its front, absorbs 51.5 by direct transitions. With only the radiative loss of a perfect absorber with that gap, a film's efficiency would be 19.6%.", "Spin–orbit coupling, which is left out, narrows the least direct gap by 0.36 eV, and may move the onsets by as much. A solar cell's efficiency could be far from this one.", "Spin–orbit coupling may invert these bands, which would make this spectrum's edge false."]}, "run_times": {"this_property": ["HSE06 single point with band energies (6 atoms, 98 k-points, bands at 4 k-points): 40 s on 16 vCPUs (AMD EPYC).", "r²SCAN+rVV10 single point with independent-particle optics (6 atoms, 192 k-points, 76 bands, k·p interpolation between the k-points): 38 s on 4 vCPUs (Intel Xeon).", "r²SCAN+rVV10 single point with independent-particle optics (6 atoms, 192 k-points, 1 k-point for the optics, 11 empty bands): 29 s on 4 vCPUs (Intel Xeon).", "Together these used 15 vCPU-minutes."]}}